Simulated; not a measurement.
{"formula": "BeTe", "space_group": "P-3m1", "property": "refractive index and optical absorption", "method": {"name": "r²SCAN with spin–orbit coupling, by independent particles, with the shift that would give HSE06's gap without the coupling, and without excitons, local fields or phonons", "program": "dft", "known_error": "In our tests it missed 15 measured gaps of compounds of Tl, Pb or Bi by 0.4 eV on average, mostly too low, and eight refractive indices were 4% too high."}, "notes": ["Each transition is smeared by 0.1 eV, which limits how well an onset is placed.", "Local fields would lower the index and the absorption most for light polarised perpendicular to its layers. In our tests on four layered semiconductors, that index less the one within the layers was 0.2 to 0.6 too high, so a large birefringence may be half the real one, and a small one many times too small or of the wrong sign.", "The onsets share the error of HSE06's gap. In our tests on 150 semiconductors to which it gave 1 to 4 eV, HSE06 missed the measured gap by 0.3 eV on average, and was up to about 1 eV too narrow in ionic ones.", "The remaining notes are on the crystal's structure and ground state.", "The gap in r²SCAN+rVV10 is typically 20 to 30% too narrow, by our tests.", "With spin–orbit coupling a gap in r²SCAN+rVV10 is usually too narrow, so it needn't be nearer the real one than the gap without."], "caution": "Some of these results are doubtful; see the notes after them.", "values": {"refractive_index_at_long_wavelengths": 2.58, "electronic_permittivity": 6.66, "refractive_index_at_589_nm": 2.73, "refractive_index_at_589_nm_by_polarisation": {"across c": 2.75, "along c": 2.69}, "birefringence_at_long_wavelengths": 0.047, "birefringence_at_589_nm": 0.062, "abbe_number": null, "onset_of_direct_absorption_at_1_per_μm_eV": 3.76, "onset_above_band_gap_eV": 1.49, "onset_of_direct_absorption_at_10_per_μm_eV": 4.37, "direct_absorption_at_589_nm_per_μm": 0, "efficiency_of_an_ideal_solar_cell_0.5_μm_thick_by_direct_absorption_percent": 0.4}, "measured": ["Measured on BeTe (zinc blende, F-43m): electronic permittivity 7 (298 K, infrared reflection).", "Measured on BeTe (F-43m): electronic permittivity 6.9.", "Measured on BeTe (F-43m): refractive index 2.65 (at 589 nm)."], "structure": {"cell": {"a": 3.949, "c": 6.984}, "sites": [["Be", "2d", "1/3", "2/3", 0.1154], ["Te", "2d", "1/3", "2/3", 0.7552]], "relaxed_in": "r²SCAN+rVV10", "starting_structure": "a calculated one from the Alexandria database"}, "ground_state": {"method": "r²SCAN+rVV10", "program": "dft", "energy_above_hull_meV_per_atom": 108, "magnetic_order": "none"}, "notes_on_the_results": {"notes": ["Every transition is moved up by 0.34 eV, which without the coupling would make the least direct gap 3.35 eV, as in HSE06. The coupling narrows r²SCAN's least direct gap by 0.31 eV, to 2.70 eV, which the shift makes 3.04 eV. It narrows r²SCAN's band gap by 0.31 eV, and the same change turns the 2.58 eV in HSE06 into 2.27 eV.", "Direct absorption that is under 1 per μm, but can still matter in a thick piece, begins at the least direct gap of 3.04 eV.", "Some polarisation reaches 1 per μm at 3.73 eV, and at 3.85 eV all of them do, a spread of 0.12 eV. By axis, it is first reached at 3.73 eV across c and 3.85 eV along c.", "Up to 10 eV, the mean ε₂, smoothed by 0.1 eV, has a peak of 24 at 5.6 eV.", "The mean index rises by 0.1169 from 656 to 486 nm, for an Abbe number of 14.8, which doesn't count, since with phonons the crystal would absorb some of that light across its indirect gap.", "Sunlight (AM1.5G) offers 9.4 mA/cm² above the band gap of 2.27 eV, of which a film 500 nm thick on a mirror, with no reflection at its front, absorbs 0.2 by direct transitions. With only the radiative loss of a perfect absorber with that gap, a film's efficiency would be 0.4%. With so indirect a gap a real film also absorbs with a phonon's help, as silicon does, and could be far more efficient.", "Without the coupling, by the same functional and shift, absorption would reach 1 per μm at 3.93 eV, which is 1.35 eV above its band gap of 2.58 eV; the spread between polarisations would be 0.41 eV; the index at 589 nm would be 2.72; the Abbe number would be 15.1; a film's efficiency would be 0.2%.", "The remaining notes are on the crystal's structure and ground state.", "The crystal lies 108 meV per atom above another structure of this formula, one from the Materials Project in space group F-43m."]}, "run_times": {"this_property": ["r²SCAN single point, 2 runs (4 atoms): 5 s (144 k-points) and 5 s (450 k-points) on 4 vCPUs (AMD EPYC).", "r²SCAN single point with band energies, 2 runs (4 atoms, 144 k-points): 4 s (bands at 9 k-points) and 6 s (bands at 77 k-points) on 4 vCPUs (AMD EPYC).", "HSE06 single point (4 atoms, 144 k-points): 9 s on 16 vCPUs (AMD EPYC).", "r²SCAN+SOC single point with band energies (4 atoms, 144 k-points, with a search for the band edges over many further k-points): 6 s on 16 vCPUs (AMD EPYC).", "r²SCAN+SOC single point with independent-particle optics (4 atoms, 196 k-points, 42,336-point k-mesh for the optics, 74 bands): 5.1 min on 16 vCPUs (AMD EPYC).", "r²SCAN single point with independent-particle optics (4 atoms, 196 k-points, 42,336-point k-mesh for the optics, 37 bands): 46 s on 16 vCPUs (AMD EPYC).", "r²SCAN single point with independent-particle optics (4 atoms, 196 k-points, 37 bands, k·p interpolation between the k-points): 20 s on 4 vCPUs (AMD EPYC).", "Together these used 1.7 vCPU-hours."]}}